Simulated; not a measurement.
{"formula": "Sc2Ru3Al2", "space_group": "C2/m", "property": "plasma frequency and Fermi velocity", "method": {"name": "r²SCAN", "program": "The DFT code and BoltzTraP2 26.3.1", "known_error": "In our tests on 28 metals, its plasma frequencies missed the measured ones by 13% in the median and were mostly too high, most of all in the magnets Fe and FeSn, at 1.7 and 2.6 times the measured."}, "notes": ["BoltzTraP2 interpolated the bands from 516 irreducible k-points. The sums over the Fermi surface are at 300 K, without spin–orbit coupling. The plasma frequency is Drude's, unscreened. All electrons are taken to have one mean free path λ, which isn't calculated. Correlations that make electrons heavier are left out."], "structure": {"cell": {"a": 7.878, "b": 4.343, "c": 6.677, "beta": 106.98}, "sites": [["Sc", "4i", 0.2951, 0, 0.8526], ["Ru", "2a", 0, 0, 0], ["Ru", "4i", 0.4118, 0, 0.3126], ["Al", "4i", 0.1177, 0, 0.3981]], "relaxed_in": "r²SCAN", "starting_structure": "a calculated one from the Alexandria database"}, "values": {"plasma_frequency_eV": 2.1, "rms_fermi_velocity_1e5_m_per_s": 3.5, "resistivity_times_mean_free_path_1e-16_ohm_m2": 41.2, "lowest_plasma_frequency_eV": 1.72, "highest_plasma_frequency_eV": 2.33, "resistivity_times_mean_free_path_along_best_axis_1e-16_ohm_m2": 34.3, "resistivity_times_mean_free_path_along_worst_axis_1e-16_ohm_m2": 61.7}, "ground_state": {"method": "r²SCAN", "program": "dft", "energy_above_hull_meV_per_atom": 58, "magnetic_order": "none"}, "notes_on_the_results": {"notes": ["The plasma frequency is 2.33 eV along b, 2.21 at 8° from the normal to the ab plane and 1.72 at 8° from a, with a root mean square of 2.10. On their own k-mesh, these sums have 0.22 states per eV and atom at the Fermi level.", "The resistivity times λ is 34.3 × 10⁻¹⁶ Ω m² along b, 36.5 at 7° from c and 61.7 at 7° from the normal to the bc plane, with a harmonic mean of 41.2."]}, "run_times": {"this_property": ["r²SCAN single point with band energies, 3 runs (7 atoms, 405 k-points): from 8 s (bands at 205 k-points) to 10 s (bands at 516 k-points) on 16 vCPUs (AMD EPYC), summing to 27 s.", "BoltzTraP2, band interpolation and Boltzmann transport, 2 runs (7 atoms, 3 bands): 3 s (205 irreducible k-points) and 3 s (516 irreducible k-points) on 4 vCPUs (Intel Xeon).", "Together these used 7.6 vCPU-minutes."]}}